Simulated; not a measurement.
{"formula": "Sr2NiIr3Sn4", "space_group": "P-4m2", "property": "orbital make-up of the electronic states", "method": {"name": "r²SCAN, with Löwdin's projections of the states", "program": "our DFT code", "known_error": "In our tests on 61 crystals, our DFT code and VASP agreed within 0.05 eV on a centre and 1 point on a share nine times in ten, but another choice of orbitals often changes a share by 10 to 60% of itself, and typically moves a centre by 0.1 eV, or by 0.3 for an early metal's d and 0.7 for a metal's p."}, "notes": ["Our DFT code projects the states on free atoms' orbitals, made orthogonal by Löwdin's method, and our own script averages over energy, so counts and shares are approximate.", "A shell's centre is the mean energy of the middle 80% of its filled states, over all its element's atoms, and its marks are the means around their 10% and 90% points. Its count includes its share of the bonds, so a formally empty shell has one too.", "Energies are from the Fermi level, and states are counted down to −12 eV, or −17 for Sn 5s and Sn 5p. A shell may have gaps between its marks, so its centre is a mean and needn't be a level. Weight in a distant band can pull a mark far out, and the centre too.", "Densities of states are of both spins, and are converged to about 5%, except beside narrow peaks and in dips. Those at the Fermi level are averaged over about 0.1 eV, so beside a steep edge they take in its tail.", "The rest of the states lies in shells that aren't named, such as most elements' outer s, or in no orbital, as between the atoms. Most metals' empty p shells aren't projected on, so their neighbours' counts and shares take in part of that weight.", "The empty d shell of Sr is projected on for the shares, and not for the counts.", "The d shell of Sr is wide enough to take in part of the neighbours' states, so its weight at the Fermi level can be too high.", "These states are calculated without spin–orbit coupling, which would split Ir 5d and Sn 5p."], "values": {"filled_shells": {"Ni 3d": {"electrons_per_atom": 9.0, "centre_eV": -1.61, "lower_mark_eV": -2.6, "upper_mark_eV": -0.9}, "Ir 5d": {"electrons_per_atom": 8.3, "centre_eV": -2.51, "lower_mark_eV": -4.3, "upper_mark_eV": -1.1}, "Sn 5s": {"electrons_per_atom": 1.5, "centre_eV": -7.95, "lower_mark_eV": -9.7, "upper_mark_eV": -3.3}, "Sn 5p": {"electrons_per_atom": 2.9, "centre_eV": -3.35, "lower_mark_eV": -5.9, "upper_mark_eV": -0.7}}, "states_at_the_fermi_level_per_eV_per_atom": 0.68, "mean_states_per_eV_per_atom_in_ranges_from_the_fermi_level": {"−1.5 to 0 eV": 0.74, "−0.3 to 0 eV": 0.63, "0 to 0.3 eV": 0.61, "0 to 1.5 eV": 0.48}, "shares_at_the_fermi_level_percent": {"Ir 5d": 33, "Sn 5p": 28, "Sr 4d": 14, "Ni 3d": 13, "Sn 5s": 4, "the rest": 8}, "states_at_the_fermi_level_per_eV_per_atom_of_its_element": {"Sr 4d": 0.48, "Ni 3d": 0.9, "Ir 5d": 0.74, "Sn 5s": 0.062, "Sn 5p": 0.48}}, "structure": {"cell": {"a": 4.562, "c": 10.635}, "sites": [["Sr", "2g", 0, 0.5, 0.2429], ["Ni", "1a", 0, 0, 0], ["Ir", "1b", 0.5, 0.5, 0], ["Ir", "2g", 0, 0.5, 0.6312], ["Sn", "1c", 0.5, 0.5, 0.5], ["Sn", "1d", 0, 0, 0.5], ["Sn", "2g", 0, 0.5, 0.8798]], "relaxed_in": "r²SCAN", "starting_structure": "a calculated one from the Alexandria database"}, "ground_state": {"method": "r²SCAN", "program": "our DFT code", "energy_above_hull_meV_per_atom": 30, "magnetic_order": "none"}, "notes_on_the_results": {"notes": ["Within 1.5 eV of the Fermi level the density of states, per eV and atom and averaged over about 0.1 eV, is highest (1.86) at −1.45 eV. It stays above half of that from −2.38 to −1.23 eV, which reaches beyond those 1.5 eV. Within 1.5 eV of the Fermi level it is lowest (0.38) at +1.25 eV."]}, "run_times": {"this_property": ["Our DFT code, r²SCAN single point with density of states, 2 runs (10 atoms, 256 k-points, 1,575-point k-mesh for the density of states): 41 to 47 s each on 16 vCPUs (AMD EPYC).", "Of these, the runs added for the analysis of the shells (methods run: r²SCAN) used 11 vCPU-minutes.", "Of these, the runs added for the analysis of the Fermi level (methods run: r²SCAN) used 13 vCPU-minutes.", "A calculation may also rest on runs that weren't added for it."]}}